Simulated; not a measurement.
{"formula": "ScPd2ZnAl2", "space_group": "P-3m1", "property": "optical response and colour of a metal", "method": {"name": "r²SCAN", "program": "dft", "known_error": "In our tests on 21 metals, its reflectance near 633 nm missed the measured one by 4 percentage points in the median, but by 19 to 28 in copper, TiN and AuAl₂, and in an earlier test by 38 in VN."}, "notes": ["The spectrum is that of independent particles, without local fields or spin–orbit coupling. The free electrons' damping isn't calculated, but taken as 0.1 eV. The transitions between bands are smeared by 0.1 eV, and their lifetimes, which would smooth peaks and dips, are left out.", "A reflectance is a flat surface's at normal incidence, and the colour is that of its mirror reflection in daylight. They and ε are means over polarisations. The film is free-standing and has that mean ε, and the sunlight is AM1.5G. The sphere is far smaller than the wavelength, and a value for a range is a mean over photon energy.", "The lowest plasmon is taken as the first energy at which ε₁ rises through zero with an ε₂ under 2, or under 5 if that zero is sharp. The strongest peak of energy loss can lie far higher. Over 8 eV ε₁ often grazes zero, so the plasmon can be many eV wide, and another zero could have counted. Its energy hasn't been tested against measurement."], "values": {"unscreened_plasma_energy_of_free_electrons_eV": 5.61, "least_unscreened_plasma_energy_over_polarisations_eV": 5.05, "polarisation_of_plasmon_and_onset": "across c", "lowest_plasmon_eV": 14.67, "interband_onset_eV": null, "reflectance_percent": {"450 nm": 44, "550 nm": 52, "633 nm": 63, "650 nm": 64}, "permittivity_at_633_nm": {"ε1": -9.1, "ε2": 14}, "interband_ε2": {"0.5 eV": 64, "0.75 eV": 56, "1 eV": 29, "1.25 eV": 24, "1.5 eV": 18, "2 eV": 13, "3 eV": 10, "5 eV": 7.3}, "plasmonic_quality_−ε1/ε2_at_633_nm": 0.65, "colour_CIELAB": {"L*": 78, "a*": 5, "b*": 9, "C*": 10}, "sunlight_absorbed_by_an_opaque_piece_percent": 35, "daylight_through_a_10_nm_film_percent": 36, "width_of_hyperbolic_range_eV": 0.0, "absorption_of_a_small_sphere_in_water_um2_per_um3": {"400 to 700 nm": 22, "700 to 1350 nm": 4.9}, "mean_interband_ε2_from_800_to_2500_nm": 35}, "structure": {"cell": {"a": 4.348, "c": 5.848}, "sites": [["Sc", "1a", 0, 0, 0], ["Pd", "2d", "1/3", "2/3", 0.2648], ["Zn", "1b", 0, 0, 0.5], ["Al", "2d", "1/3", "2/3", 0.7109]], "relaxed_in": "r²SCAN", "starting_structure": "a calculated one from the Alexandria database"}, "ground_state": {"method": "r²SCAN", "program": "dft", "energy_above_hull_meV_per_atom": 94, "magnetic_order": "none"}, "notes_on_the_results": {"notes": ["The free electrons' plasma energy is 5.61 eV (5.9 across c and 5.0 along c). The plasmon is given for light polarised across c, where the crystal conducts best. That polarisation's ε₁ first rises through zero at 2.41 eV, but with an ε₂ of 8.4 that is too damped to count as a plasmon. The lowest zero that is sharp, or has little loss, is the plasmon at 14.67 eV. By axis, the lowest plasmons are: none under 8 eV (a zero at 2.41 eV is too damped) across c and 7.70 eV (a zero at 4.29 eV is too damped) along c.", "Up to 8 eV, the mean ε₂ of the transitions between bands has a local peak of 13 at 3.5 eV. For light polarised across c, the ε₂ of the transitions between bands is already over 1 at 0.3 eV, the lowest energy that is looked at, so no onset is given. A clear window, in which it stays under 1 just above the plasmon, is looked for only where the plasmon lies under 5 eV.", "At 633 nm, by axis, ε is −6.2 + 9.0i across c and −15 + 24i along c. Depending on the polarisation, it reflects 59% across c and 70% along c, a contrast of 11 points.", "The absorption of a small sphere of it in water has no strong, clear peak between 0.5 and 5 eV, but rises to 73 μm² per μm³ by 5 eV. The sphere's plasmon needs ε₁ near −3.5 and a small ε₂.", "From 2.42 eV to 3.54 eV, ε₁ is negative for one polarisation and positive for another, and that is the widest of several such stretches. But to count as hyperbolic it has to be larger in size than ε₂ in both, and no such range is 0.05 eV wide. Within that stretch it comes nearest at 2.88 eV, where ε is 3.7 + 10i across c and −5.8 + 8.8i along c."]}, "run_times": {"this_property": ["r²SCAN single point with independent-particle optics (6 atoms, 800 k-points, 79 bands, k·p interpolation between the k-points): 71 s on 4 vCPUs (Intel Xeon)."]}}